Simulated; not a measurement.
{"formula": "CsInSe2", "space_group": "C2/c", "property": "orbital make-up of the electronic states", "method": {"name": "r²SCAN+rVV10, with Löwdin's projections of the states", "program": "our DFT code", "known_error": "In our tests on 61 crystals, our DFT code and VASP agreed within 0.05 eV on a centre and 1 point on a share nine times in ten, but another choice of orbitals often changes a share by 10 to 60% of itself, and typically moves a centre by 0.1 eV, or by 0.3 for an early metal's d and 0.7 for a metal's p."}, "notes": ["Our DFT code projects the states on free atoms' orbitals, made orthogonal by Löwdin's method, and our own script averages over energy, so counts and shares are approximate.", "A shell's centre is the mean energy of the middle 80% of its filled states, over all its element's atoms, and its marks are the means around their 10% and 90% points. Its count includes its share of the bonds, so a formally empty shell has one too.", "Energies are from the valence-band top, and states are counted down to −17 eV. A shell may have gaps between its marks, so its centre is a mean and needn't be a level. Weight in a distant band can pull a mark far out, and the centre too.", "The shares of the highest filled and the lowest empty state are means over any states that are degenerate with them. Those within 0.3 eV can differ, since a flatter band nearby can outweigh that state.", "The empty d shell of Cs isn't projected on, so the other atoms' shares take in part of that weight.", "These states are calculated without spin–orbit coupling, which would split Cs 5p, In 5p and Se 4p.", "The remaining notes are on the crystal's structure and ground state.", "The gap in r²SCAN+rVV10 is typically 20 to 30% too narrow, by our tests."], "caution": "Some of these results are doubtful; see the notes after them.", "values": {"filled_shells": {"Cs 5p": {"electrons_per_atom": 6.0, "centre_eV": -7.73, "lower_mark_eV": -8.1, "upper_mark_eV": -7.5}, "In 5s": {"electrons_per_atom": 1.0, "centre_eV": -5.41, "lower_mark_eV": -12.0, "upper_mark_eV": -3.7}, "In 5p": {"electrons_per_atom": 1.6, "centre_eV": null, "lower_mark_eV": null, "upper_mark_eV": -1.2}, "Se 4p": {"electrons_per_atom": 4.8, "centre_eV": -1.28, "lower_mark_eV": -3.8, "upper_mark_eV": -0.3}}, "shares_within_0.3_eV_of_the_valence_band_top_percent": {"Se 4p": 96, "In 5p": 1, "the rest": 3}, "shares_within_0.3_eV_of_the_conduction_band_bottom_percent": {"In 5s": 28, "Se 4p": 27, "In 5p": 2, "the rest": 43}, "shares_of_the_highest_filled_state_percent": {"Se 4p": 97, "the rest": 2}, "shares_of_the_lowest_empty_state_percent": {"In 5s": 27, "Se 4p": 22, "In 5p": 1, "the rest": 50}}, "structure": {"cell": {"a": 11.581, "b": 11.581, "c": 17.05, "beta": 99.72}, "sites": [["Cs", "8f", 0.036, 0.1869, 0.3949], ["Cs", "8f", 0.215, 0.4372, 0.1091], ["In", "8f", 0.1033, 0.1885, 0.6653], ["In", "8f", 0.1454, 0.4373, 0.8344], ["Se", "4e", 0, 0.424, 0.25], ["Se", "4e", 0, 0.95, 0.25], ["Se", "8f", 0.0448, 0.3132, 0.9301], ["Se", "8f", 0.2056, 0.0627, 0.5707], ["Se", "8f", 0.237, 0.1872, 0.2501]], "relaxed_in": "r²SCAN+rVV10", "starting_structure": "a calculated one from the Materials Project"}, "ground_state": {"method": "r²SCAN+rVV10", "program": "our DFT code", "energy_above_hull_meV_per_atom": 0, "magnetic_order": "none"}, "notes_on_the_results": {"notes": ["Part of In 5p lies far down, among the s bands, which pull its lower mark down to −11.6 eV, and can pull its centre too, which comes out at −4.49 eV, so neither is given as a value.", "The highest energy at which Cs 5p holds most of the states is −7.37 eV, and the next band begins 2.35 eV above that.", "The rest of the states lies in shells that aren't named, such as most elements' outer s, or in no orbital, as between the atoms. At the conduction-band bottom it is so large that the named shells are a poor description. Most metals' empty p shells aren't projected on, so their neighbours' counts and shares take in part of that weight."]}, "run_times": {"this_property": ["Our DFT code, r²SCAN+rVV10 single point with density of states (32 atoms, 3×3×3 k-mesh, 196-point k-mesh for the density of states): 7.7 min on 16 vCPUs (Intel Xeon)."]}}